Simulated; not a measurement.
{"film": "amorphous GeO₂", "guest": "Ag", "charge": "+1", "method": "Plane-wave PAW DFT in our DFT code, at Γ, in fixed periodic cells with one added atom of the guest. Many starts were proposed by a learned potential, and r²SCAN found every structure here, with a cutoff of 330 eV, coarse grids and a held total spin. Energies are single points at those structures, with a free spin and the program's search for lower electronic states, in r²SCAN, r²SCAN+rVV10 and PBEsol at 570 eV, and in HSE06 and DD-PBE0 at 510 eV. (The cutoffs are smooth, and the program's warnings quote their upper ends, 10% higher.) Another method may prefer another site, spin or path than r²SCAN's. DD-PBE0 is PBE0 with 1/ε∞ of exact exchange, here 0.4. A full shell with a wide gap was tested for a magnetic state only in r²SCAN. There is no spin–orbit coupling, and no thermal or zero-point term. A cell's highest filled and lowest empty Kohn–Sham levels are given where they lie at the guest, shifted for its images, which can put them outside the gap.", "cells": "The film is modelled by 6 periodic cells, with no surface, which were chosen from 11 for a low energy and a wide gap. First the learned potential PET-MAD-S 1.6 quenched them from the melt at a median rate of about 60 K/ps, with springs to keep hot anions from pairing. r²SCAN, in an earlier build of our DFT code, then aged each by keeping whichever of over 100 local disturbances lowered it, and r²SCAN+rVV10 relaxed it to zero stress. This record uses 2 of them.", "check_against_measurements": "This film and charge haven't been checked. In the method's main check, which it missed, singly charged ions' barriers in SiO₂ and As₂Se₃ were about a quarter too low. Six looser comparisons were from 56% too low to 31% too high, and four disputed or doubtful measurements were missed by factors of 2 to 9.", "known_errors": "Cells' barriers scatter by a median 21% of their mean. A missed chain leaves a barrier too high, and a missed site too low. Searched twice as hard from another seed, 11 barriers under 2.8 eV moved by a mean of 7% (37% at worst). Higher ones are usually too high: 11 moved by a mean of 12% (39% at worst), mostly downwards. The RPA, at r²SCAN's structures, differed from 113 full shells' barriers by a mean of 4%, and VASP's r²SCAN from 14 barriers by 1%. In cells four times as large, 9 barriers at charge +1 moved by a mean of 1.4%, and 3 other saddles weren't found again. Real films have rarer and deeper traps, and other defects, than a few small cells do.", "film_alone": {"atoms_in_a_cell": {"Ge": 36, "O": 72}, "density_g_per_cm3": 3.45, "r²SCAN_permittivity_at_Γ_as_a_median_of_three_cells": {"static": 5.12, "optical": 2.5}, "gap_at_Γ_eV": {"r²SCAN": 4.08, "r²SCAN+rVV10": 4.04, "PBEsol": 3.39, "HSE06": 5.33, "DD-PBE0": 7.73}}, "definitions": "A cell's barrier is the highest top on the lowest chain of hops found that takes the guest from its lowest site to a site at least 10 Å away, and counts from the lowest site. The search, in r²SCAN, pulled the guest from the low sites in many directions, ran elastic bands between some of them, converged the saddles that mattered, and relaxed to both sides of each. The other methods were run only at the first site and r²SCAN's one or two highest tops, so they can miss their own highest. It's that atom's own barrier, with no field and no other defect. The charge is the whole cell's, and the barrier has no correction for its images. The film's strain energy is that of its atoms as they stand, with the guest taken away, over the untouched film. Its lasting change compares the last site with the first, each emptied and relaxed. Two of the film's atoms count as bonded up to 0.33 Å over their covalent radii's sum, unless both are Si, Ge, B or P and they share two or more N, O or C neighbours. A bond is listed as broken or made only if their distance also changes by over 0.5 Å, and a metal's contacts with metals, Si or Ge aren't listed.", "this_charge's_mean_energy_over_the_stablest_at_mid-gap_eV": {"r²SCAN": 0.0, "HSE06": 0.0}, "mean_barrier_eV": {"r²SCAN": 0.58, "r²SCAN+rVV10": 0.62, "PBEsol": 0.58, "HSE06": 0.5, "DD-PBE0": 0.5}, "methods_spread_percent_of_r²SCAN's": 21, "methods_agree_on_the_cells'_order": true, "rates": {"about": "log₁₀ of the rate a second of such a move, from each method's mean barrier, with an assumed prefactor of 10¹³ a second, no field, and the film and the charge unchanged. An error of 0.2 eV is 1.5 powers of ten at 400 °C.", "100 °C": {"r²SCAN": 5.2, "r²SCAN+rVV10": 4.6, "PBEsol": 5.2, "HSE06": 6.2, "DD-PBE0": 6.2, "r²SCAN's_slowest_and_fastest_cells": [3.7, 6.6]}, "400 °C": {"r²SCAN": 8.7, "r²SCAN+rVV10": 8.4, "PBEsol": 8.7, "HSE06": 9.3, "DD-PBE0": 9.3, "r²SCAN's_slowest_and_fastest_cells": [7.9, 9.4]}}, "by_cell": {"cell 1": {"search": "231 pulls and 7 bands met 24 sites and 17 converged saddles, in 7,187 force calls, of which the last 3,733 gained little or nothing.", "barrier_eV": {"r²SCAN": 0.69, "r²SCAN+rVV10": 0.74, "PBEsol": 0.68, "HSE06": 0.55, "DD-PBE0": 0.55, "RPA on r²SCAN's orbitals, at Γ only, with a screening cutoff of 400 eV": 0.63}, "r²SCAN": {"lowest_site": {"film's_bonds_changed": "none", "neighbours_Å": "O 2.33, O 2.33, O 2.43", "guest's_Bader_charge_e": 0.75, "cell's_moment_μB": 0, "highest_filled_level": {"over_the_film's_valence_edge_eV": 0.15, "share_on_the_guest": 0.7}, "film's_strain_energy_eV": 0.34, "atoms_within_3.6_Å_of_the_guest_xyz": "O -0.12 0.69 2.22; O 1.02 -1.40 -1.56; O -1.21 1.68 -1.28; O 1.41 -2.46 0.89; O 1.07 2.99 -0.64; O 2.46 -0.14 2.26; Ge 0.01 2.74 -2.01; Ge 1.67 -2.86 -0.77; Ge -1.43 1.82 2.59; Ge 1.44 1.04 3.03; O -3.54 0.37 -0.38"}, "highest_top": {"distance_from_the_lowest_site_Å": 8.5, "film's_bonds_changed_since_then": "none", "neighbours_Å": "O 2.32, O 2.38", "guest's_Bader_charge_e": 0.79, "cell's_moment_μB": 0, "highest_filled_level": {"over_the_film's_valence_edge_eV": -0.51, "share_on_the_guest": 0.42}, "film's_strain_energy_eV": 0.31, "atoms_within_3.6_Å_of_the_guest_xyz": "O 1.87 0.23 -1.35; O 1.51 0.76 1.66; O 1.61 -2.29 -0.85; O -0.42 2.68 1.61; Ge 2.94 -1.13 -0.92; Ge 2.15 1.92 -1.70; Ge 0.73 1.95 2.71; O 0.74 2.93 -1.76; Ge 2.84 -0.34 2.13"}, "hops": [{"top_eV": 0.37, "neighbours_at_the_top_Å": "O 2.45, O 2.55, O 2.59", "next_site_eV": 0.06, "neighbours_there_Å": "O 2.34, O 2.46, O 2.46", "guest_moves_Å": 5.0, "film's_largest_move_Å": 0.3, "lesser_sites_passed": 1}, {"top_eV": 0.58, "neighbours_at_the_top_Å": "O 2.36, O 2.52, O 2.67", "next_site_eV": 0.25, "neighbours_there_Å": "O 2.47, O 2.47, O 2.65", "guest_moves_Å": 4.9, "film's_largest_move_Å": 0.5}, {"top_eV": 0.54, "neighbours_at_the_top_Å": "O 2.17, O 2.23, O 2.27", "next_site_eV": 0.09, "neighbours_there_Å": "O 2.27, O 2.28, O 2.56, O 2.69", "guest_moves_Å": 5.3, "film's_largest_move_Å": 0.2, "lesser_sites_passed": 1}, {"top_eV": 0.69, "neighbours_at_the_top_Å": "O 2.32, O 2.38", "next_site_eV": 0.33, "neighbours_there_Å": "O 2.43, O 2.46, O 2.58, O 2.63", "guest_moves_Å": 7.2, "film's_largest_move_Å": 0.3, "lesser_sites_passed": 2}, {"top_eV": 0.67, "neighbours_at_the_top_Å": "O 2.39, O 2.46, O 2.59", "next_site_eV": 0.06, "neighbours_there_Å": "O 2.34, O 2.46, O 2.46", "guest_moves_Å": 5.1, "film's_largest_move_Å": 0.3}, {"top_eV": 0.37, "neighbours_at_the_top_Å": "O 2.45, O 2.55, O 2.59", "next_site_eV": 0.0, "neighbours_there_Å": "O 2.33, O 2.33, O 2.43", "guest_moves_Å": 5.0, "film's_largest_move_Å": 0.3, "lesser_sites_passed": 1}], "film's_bonds_changed_at_the_end": "none", "lasting_change_in_the_film_eV": 0.0}}, "cell 2": {"search": "140 pulls and 12 bands met 27 sites and 11 converged saddles, in 3,233 force calls, until nothing was left to try.", "barrier_eV": {"r²SCAN": 0.48, "r²SCAN+rVV10": 0.5, "PBEsol": 0.48, "HSE06": 0.45, "DD-PBE0": 0.45}, "r²SCAN": {"lowest_site": {"film's_bonds_changed": "none", "neighbours_Å": "O 2.44, O 2.44, O 2.46, O 2.51, O 2.65", "guest's_Bader_charge_e": 0.75, "cell's_moment_μB": 0, "highest_filled_level": {"over_the_film's_valence_edge_eV": 0.15, "share_on_the_guest": 0.69}, "film's_strain_energy_eV": 0.37, "atoms_within_3.6_Å_of_the_guest_xyz": "O -1.50 1.55 -1.14; O -1.18 1.01 1.88; O 1.58 0.07 -1.88; O -0.08 -1.37 2.11; O 1.71 2.02 0.08; Ge 2.48 1.53 -1.43; Ge -0.99 -0.22 3.12; O 2.50 -2.04 1.00; O -0.90 -0.15 -3.26; Ge 1.09 -2.68 1.83; Ge 0.82 -0.40 -3.41"}, "highest_top": {"distance_from_the_lowest_site_Å": 5.1, "film's_bonds_changed_since_then": "none", "neighbours_Å": "O 2.31, O 2.48, O 2.56", "guest's_Bader_charge_e": 0.76, "cell's_moment_μB": 0, "film's_strain_energy_eV": 0.39, "atoms_within_3.6_Å_of_the_guest_xyz": "O 2.04 1.03 0.30; O -0.75 -2.10 -1.08; O -1.09 0.25 -2.30; O -0.43 2.89 0.91; O 1.34 1.43 -2.43; Ge 2.66 1.02 -1.36; Ge -1.93 -1.30 -2.14; Ge 0.27 0.40 -3.40; O 0.02 -3.28 1.25; O 3.03 -0.65 -1.77; Ge 3.22 0.47 1.53"}, "hops": [{"top_eV": 0.32, "neighbours_at_the_top_Å": "O 2.32, O 2.42", "next_site_eV": 0.13, "neighbours_there_Å": "O 2.34, O 2.34, O 2.39, O 2.66", "guest_moves_Å": 3.3, "film's_largest_move_Å": 0.4}, {"top_eV": 0.48, "neighbours_at_the_top_Å": "O 2.31, O 2.48, O 2.56", "next_site_eV": 0.0, "neighbours_there_Å": "O 2.28, O 2.29, O 2.58, O 2.64", "guest_moves_Å": 6.8, "film's_largest_move_Å": 0.4, "lesser_sites_passed": 1}, {"top_eV": 0.44, "neighbours_at_the_top_Å": "O 2.23, O 2.28, O 2.65", "next_site_eV": 0.35, "neighbours_there_Å": "O 2.46, O 2.47, O 2.48, O 2.68", "guest_moves_Å": 3.6, "film's_largest_move_Å": 0.2}], "film's_bonds_changed_at_the_end": "none", "lasting_change_in_the_film_eV": 0.0}}}, "run_times": ["further relaxations at one charge, in r²SCAN at the searches' cutoff, in our DFT code, 2 runs (109 atoms): 70 to 72 s each on one H100.", "a stretch of the search for hops, in r²SCAN at the searches' cutoff, in our DFT code, 2 runs (109 atoms): 390 to 785 s each on one H100.", "single points in r²SCAN, with the search for lower states, in our DFT code, 5 runs (108 to 109 atoms): 150 to 547 s each on 8 vCPUs (AMD EPYC 9755).", "single points in r²SCAN, then r²SCAN+rVV10, then PBEsol, with the search for lower states, in our DFT code, 6 runs (109 atoms): 143 to 204 s each on 8 vCPUs (AMD EPYC 9755).", "single points in HSE06, then DD-PBE0, with the search for lower states, in our DFT code, 6 runs (109 atoms): 16 to 26 s each on one H100.", "relaxations of the film with the guest taken out, in r²SCAN at the searches' cutoff, in our DFT code, 2 runs (108 atoms): 122 to 186 s each on 4 vCPUs (AMD EPYC 9755).", "single point with r²SCAN, then the RPA, in our DFT code, 3 runs (109 atoms): 60 to 62 s each on one H100."]}